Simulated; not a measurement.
{"formula": "MgCdTeSe", "space_group": "I2_12_12_1", "property": "Seebeck coefficient against doping and temperature", "of": {"carriers": "holes"}, "method": {"name": "Boltzmann equation at a constant relaxation time, on HSE06's bands with spin–orbit coupling, as our own script fitted them to its levels and r²SCAN's", "program": "The DFT code and BoltzTraP2 26.3.1", "known_error": "In our only tests with gaps over 1 eV in r²SCAN, on three oxides and TiCoSb, whose gaps reach 2.2 eV, it fell short of all 14 measured coefficients, typically by a third."}, "notes": ["BoltzTraP2 interpolated the bands from 173 k-points that symmetry leaves distinct, and misses further points near the edges by about 1 meV.", "Each mass is that of one parabolic band with as many holes and the same conductivity or Seebeck coefficient.", "The values without an axis are for grains of all orientations side by side.", "While one sign of carrier conducts, the coefficient depends on how the relaxation time changes with energy, and not on its length. The second set of values has scattering in proportion to the density of states, which in doped crystals missed measurements by more, nearly always falling short, and sometimes had the wrong sign.", "Doping only moves the Fermi level in the static crystal's bands, which is crude at 10²¹ per cm³. Phonon drag and polarons are left out, and whether the crystal can be so doped or so heated isn't calculated.", "The remaining notes are on the crystal's structure and ground state.", "The gap in r²SCAN+rVV10 is typically 20 to 30% too narrow, by our tests.", "With spin–orbit coupling a gap in r²SCAN+rVV10 is usually too narrow, so it needn't be nearer the real one than the gap without."], "structure": {"cell": {"a": 6.252, "b": 6.256, "c": 12.446}, "sites": [["Mg", "4c", 0, 0.25, 0.1389], ["Cd", "4c", 0, 0.25, 0.631], ["Te", "4b", 0.25, 0.0126, 0], ["Se", "4a", 0.757, 0, 0.25]], "relaxed_in": "r²SCAN+rVV10", "starting_structure": "a calculated one from the Open Quantum Materials Database"}, "values": {"net_doping_per_cm3": [1e+18, 1e+19, 1e+20, 1e+21], "seebeck_coefficient_microvolt_per_K": {"300 K": [437, 254, 131, 61], "600 K": [601, 406, 234, 112], "900 K": [691, 494, 305, 147]}, "seebeck_coefficient_with_scattering_by_density_of_states_microvolt_per_K": {"300 K": [332, 149, 45, 7], "600 K": [468, 274, 115, 32], "900 K": [556, 360, 180, 62]}, "seebeck_coefficient_by_axis_microvolt_per_K": {"a": {"300 K": [428, 244, 126, 65], "600 K": [596, 402, 234, 120], "900 K": [694, 497, 310, 155]}, "b": {"300 K": [431, 248, 128, 65], "600 K": [599, 405, 235, 120], "900 K": [696, 498, 311, 155]}, "c": {"300 K": [469, 283, 143, 48], "600 K": [612, 416, 234, 88], "900 K": [679, 481, 288, 117]}}, "conductivity_over_relaxation_time_1e18_per_ohm_m_s": {"300 K": [0.043, 0.4, 3.2, 27], "600 K": [0.033, 0.32, 3.0, 26], "900 K": [0.028, 0.28, 2.7, 24]}, "conductivity_over_relaxation_time_by_axis_1e18_per_ohm_m_s": {"a": {"300 K": [0.052, 0.49, 3.6, 30], "600 K": [0.037, 0.37, 3.4, 30], "900 K": [0.032, 0.32, 3.1, 28]}, "b": {"300 K": [0.05, 0.47, 3.5, 30], "600 K": [0.037, 0.36, 3.4, 30], "900 K": [0.032, 0.32, 3.1, 28]}, "c": {"300 K": [0.026, 0.25, 2.4, 21], "600 K": [0.024, 0.24, 2.3, 19], "900 K": [0.02, 0.2, 2.0, 16]}}, "fermi_level_below_the_valence_band_top_eV": {"300 K": [-0.06, 0.0, 0.09, 0.28], "600 K": [-0.2, -0.08, 0.05, 0.25], "900 K": [-0.38, -0.2, -0.02, 0.22]}, "conductivity_mass_in_electron_masses": {"300 K": [0.66, 0.7, 0.88, 1.0], "600 K": [0.87, 0.88, 0.93, 1.1], "900 K": [1.0, 1.0, 1.0, 1.2]}, "seebeck_mass_in_electron_masses": {"300 K": [0.65, 0.7, 1.1, 2.1], "600 K": [1.2, 1.2, 1.4, 2.1], "900 K": [1.5, 1.6, 1.6, 2.0]}, "highest_power_factor_over_relaxation_time_1e10_W_per_m_K2_s": {"300 K": 10, "600 K": 33, "900 K": 52}, "doping_at_that_power_factor_per_cm3": {"300 K": 1e+21, "600 K": 1e+21, "900 K": 1e+21}, "seebeck_coefficient_at_that_power_factor_microvolt_per_K": {"300 K": 61, "600 K": 112, "900 K": 147}, "with_a_coefficient_of_at_least_100_microvolt_per_K": {"highest_power_factor_over_relaxation_time_1e10_W_per_m_K2_s": {"300 K": 7.1}, "doping_at_that_power_factor_per_cm3": {"300 K": 2e+20}, "seebeck_coefficient_at_that_power_factor_microvolt_per_K": {"300 K": 101}}, "gap_of_these_bands_eV": 1.95}, "ground_state": {"method": "r²SCAN+rVV10", "program": "dft", "energy_above_hull_meV_per_atom": 83, "magnetic_order": "none"}, "notes_on_the_results": {"notes": ["The bands are r²SCAN's, corrected by a fit to HSE06's own levels at 36 k-points. Near the edges the fit misses a point that is left out of it by about 1 meV, on average.", "The bands have a gap of 1.95 eV, against a gap of 1.63 eV in r²SCAN with spin–orbit coupling.", "Within 0.3 eV of their top, the valence bands have maxima at Γ (one valley) and at Γ (one valley, 0.12 eV lower).", "The highest power factor is sought among the dopings of 10¹⁷ to 10²¹ per cm³ that give the coefficient the carriers' own sign, and leave the Fermi level within 0.5 eV of the gap. At 300, 600 and 900 K it is still rising at one of those limits. At 300 K its coefficient is under 100 μV/K in size, so the carriers' own conduction of heat would leave a poor thermoelectric."]}, "run_times": {"this_property": ["r²SCAN single point, 2 runs (8 atoms): 11 s (36 k-points) and 20 s (147 k-points) on 4 vCPUs (AMD EPYC).", "r²SCAN single point with band energies, 2 runs (8 atoms, 36 k-points): 17 s (bands at 4 k-points) and 35 s (bands at 76 k-points) on 4 vCPUs (AMD EPYC).", "r²SCAN+SOC single point with band energies, 3 runs (8 atoms, 36 k-points): from 25 s (bands at 32 k-points) to 85 s (bands at 104 k-points) on 16 vCPUs (Intel Xeon), summing to 2.3 min.", "r²SCAN+SOC single point with band energies, 2 runs (8 atoms, 36 k-points): 46 s (bands at 6 k-points) and 53 s (bands at 5 k-points) on 4 vCPUs (Intel Xeon).", "Gaussian-process model of a hybrid's correction to the bands, 3 runs: 1 to 2 s each on 4 vCPUs (AMD EPYC), summing to 5 s.", "HSE06+SOC single point with band energies, 2 runs (8 atoms, 16 k-points, light settings): 3.6 min (bands at 12 k-points) and 4.2 min (bands at 18 k-points) on 16 vCPUs (Intel Xeon).", "BoltzTraP2, band interpolation and Boltzmann transport (8 atoms, 10 bands, 173 irreducible k-points): 12 s on 4 vCPUs (AMD EPYC).", "BoltzTraP2, band interpolation and search for valleys (8 atoms, 10 bands, 173 irreducible k-points): 11 s on 4 vCPUs (AMD EPYC).", "Together these used 3.0 vCPU-hours."]}}